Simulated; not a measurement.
{"formula": "Ag2Cr3TaS8", "space_group": "Pm", "property": "band gap", "method": {"name": "HSE06, without phonons or spin–orbit coupling", "program": "dft", "known_error": "In our tests HSE06 left no gap in two magnets that are measured to have one of about 1 eV or more."}, "notes": ["The calculation keeps the crystal's symmetry, so it could miss a gap that needs orbitals or charges to order, or atoms to pair.", "The remaining notes are on the crystal's structure and ground state.", "Without a U, r²SCAN can turn an insulating sulfide or selenide with moments into a metal, as r²SCAN did GaV₄S₈ in our tests, though most such metals had no gap in HSE06 either.", "r²SCAN can give a metal moments that are too large, or that the real one lacks, and can choose the wrong order."], "caution": "The crystal's structure or ground state is in some doubt; see the notes after the results.", "values": {"band_gap_eV": 0.0}, "structure": {"cell": {"a": 5.946, "b": 3.454, "c": 13.751, "beta": 99.82}, "sites": [["Ag", "1a", 0, 0, 0], ["Ag", "1b", 0.3497, 0.5, 0.556], ["Cr", "1a", -0.0555, 0, 0.7731], ["Cr", "1b", 0.9514, 0.5, 0.2751], ["Cr", "1b", 0.4098, 0.5, 0.7821], ["Ta", "1a", 0.4841, 1, 0.2775], ["S", "1b", 0.3246, 0.5, 0.3776], ["S", "1a", 0.3043, 0, 0.8826], ["S", "1b", 0.588, 0.5, 0.1661], ["S", "1a", 0.5569, 0, 0.684], ["S", "1a", 0.0819, 1, 0.179], ["S", "1b", 0.0502, 0.5, 0.6724], ["S", "1b", 0.7978, 0.5, 0.8711], ["S", "1a", 0.8391, 1, 0.3828]], "relaxed_in": "r²SCAN", "starting_structure": "a calculated one from the Materials Project"}, "ground_state": {"method": "r²SCAN", "program": "dft", "energy_above_hull_meV_per_atom": 49, "band_gap_eV": 0.0, "band_gap_with_spin_orbit_eV": 0.0, "magnetic_order": "antiferromagnetic"}, "notes_on_the_results": {"notes": ["The remaining notes are on the crystal's structure and ground state.", "The crystal's relaxation moved far from the starting structure.", "The crystal lies 49 meV per atom above another structure of this formula, one from the Materials Project in space group Pmna."]}, "run_times": {"this_property": ["HSE06 single point with band energies, 2 runs (28 atoms, 30 k-points, bands at 11 k-points, spin-polarised): 3.0 to 3.5 min each on 32 vCPUs (Intel Xeon).", "PBEsol+U single point, 6 runs (28 atoms, 6 k-points, spin-polarised): 19 to 79 s each on 4 vCPUs (Intel Xeon), summing to 4.8 min.", "PBEsol+U search for the lowest filling of the orbitals (28 atoms, 6 k-points, spin-polarised, light settings): 5.0 min on 4 vCPUs (Intel Xeon).", "Together these used 4.1 vCPU-hours."]}}